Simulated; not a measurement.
{"formula": "Sr5Ga6O14", "space_group": "P2_1/c", "property": "point defect", "of": {"defect": "interstitial Sr"}, "method": {"name": "r²SCAN supercell at one k-point, searched from several starting structures in PBEsol, relaxed in VASP, given its energies by single points in our DFT code, corrected for its size, and set against HSE06's band edges", "program": "VASP 6.6.1 for the supercells' structures, with our DFT code for their energies, our DFT code for the band edges and the permittivity, and pydefect 0.10.1 for the correction", "known_error": "This sort of defect wasn't checked systematically, but donors' levels deeper than 0.1 eV were 0.4 eV from measured ones on average, and anion vacancies' 0.6 eV; formation energies were 0.5 eV off for Schottky and Frenkel pairs, nearly all in halides, and a like calculation of neutral oxygen vacancies was 0.8 eV off. All those tests but the oxygen vacancies' had VASP's energies for the supercells, and not our DFT code's. The cells weren't relaxed again in our DFT code, which would usually change the energies only slightly."}, "notes": ["Charges from +2 to 0 were calculated, in a supercell of 100 atoms whose images lie 11.6 Å apart. There, at one mean-value k-point, away from Γ, VASP relaxed six defect structures with PBEsol, and then, with r²SCAN, the best at each charge that the defect held. A relaxation stops, often at its first step in the second functional, once it is predicted to gain under 4 meV more in the first or 8 meV in the second, and that gain is counted. One that runs out of steps may have up to 50 meV left. The size correction (after Kumagai and Oba) uses a static permittivity of 8.2 to 12.2 by axis.", "Only its likeliest places were calculated, so a lower one may have been missed. Only the nearest neighbours are listed, so longer bonds may be left out. HSE06 often makes so wide a gap too narrow, by a few tenths of an eV or, in the widest, by over 2 eV, so levels may lie further from one edge or both than is given, and one just inside the true gap may be missed. The edges' error also passes into the formation energies of charged states, and of those with a shallow or localised carrier.", "The remaining notes are on the crystal's structure and ground state.", "The measured crystal that matches it was made under high pressure, and may be only metastable at normal pressure.", "The gap in r²SCAN is typically 20 to 30% too narrow, by our tests."], "caution": "Some of these results are doubtful; see the notes after them.", "structure": {"cell": {"a": 8.156, "b": 8.191, "c": 10.894, "beta": 92.33}, "sites": [["Sr", "2a", 0, 0, 0], ["Sr", "4e", 0.1593, 0.09, 0.469], ["Sr", "4e", 0.4083, 0.7477, 0.0026], ["Ga", "4e", 0.1043, 0.7287, 0.7394], ["Ga", "4e", 0.2688, 0.0862, 0.753], ["Ga", "4e", 0.3867, 0.0598, 0.2122], ["O", "4e", 0.1015, 0.1816, 0.8377], ["O", "4e", 0.1058, 0.7208, 0.9056], ["O", "4e", 0.1633, 0.5774, 0.1618], ["O", "4e", 0.228, 0.5819, 0.6515], ["O", "4e", 0.3369, 0.2381, 0.6387], ["O", "4e", 0.4133, 0.0586, 0.3771], ["O", "4e", 0.4243, 0.0104, 0.8654]], "relaxed_in": "r²SCAN", "starting_structure": "a measured one from the Crystallography Open Database"}, "values": {"host_band_gap_eV": 4.76, "stable_charges": [2, 1], "further_charges_may_be_stable": true, "transition_levels": [{"charges": "+2/+1", "above_valence_band_eV": null, "below_conduction_band_eV": null}], "formation_energy_with_fermi_level_at_valence_band_top_eV": {"+2": -3.79, "+1": null}, "formation_energy_with_fermi_level_in_mid_gap_eV": 0.98, "growth_for_these_energies": {"favours_the_defect": "most", "chemical_potentials_from_elements_at_0_K_eV": {"Sr": -2.2}, "in_equilibrium_with": ["solid Sr₂Ga₂O₅ from the Materials Project", "solid SrGa₄ from the Materials Project"]}, "opposite_growth": {"chemical_potentials_from_elements_at_0_K_eV": {"Sr": -4.87}, "in_equilibrium_with": ["O₂ gas at 1000 K and 1 bar", "solid Sr₃Ga₄O₉ from the Materials Project"], "adds_to_formation_energy_eV": 2.67}, "unpaired_electrons": {"+2": 0, "+1": 1}}, "ground_state": {"method": "r²SCAN", "program": "our DFT code", "energy_above_hull_meV_per_atom": 4, "magnetic_order": "none"}, "notes_on_the_results": {"notes": ["Aligned by the mean electrostatic potential, HSE06's valence-band top lies 0.77 eV below r²SCAN's, and its conduction-band bottom 0.31 eV above r²SCAN's, whose gap is 3.68 eV with the supercell's settings. Unless it is said below, a deep level stays put while those edges move, so its depth changes by that edge's shift.", "The formation energies and levels are from single points in our DFT code with r²SCAN, at the same k-point, on the structures that VASP relaxed: the perfect cell's and the defect's at a charge of +2, and also as the trapped electron distorts it. The elements' energies are our DFT code's too, as the chemical potentials are. The structures, the spins, the orbitals that decide which states count, the band masses and the relaxation that follows a capture are VASP's. So are r²SCAN's own gap and band edges above.", "It isn't known whether the defect can turn negative.", "At a charge of +2, it has 8 O at 2.44 to 2.72 Å and 3 Ga at 2.70 to 2.74 Å. At a charge of +1 the defect has the localised electron. 33% of its orbital is on one Ga, with 43% in all on three O nearby. The Ga's 4 bonds to O, of 1.78 to 1.93 Å, lengthen by between 0.09 and 0.17 Å. The Ga moves 0.32 Å relative to those neighbours.", "These energies put the crystal 4 meV per atom above its competing phases of other formulas, which is within the functional's error, so it is taken as level with them, which narrows the chemical potentials' range or fixes them. From its element at 0 K, whatever else that would form, it costs 2.20 eV less.", "The following capture's numbers are only for information, and aren't settled, since the energy of one of its two charges isn't. At a charge of +1 the defect can capture a hole from the valence-band top, which frees 4.32 eV. The atoms then move, by 4.0 amu^½ Å in mass-weighted distance, and give 1.66 eV to phonons, so the emission peaks at 2.66 eV. Of that relaxation, 0.33 eV is the correction for the cell's size, mostly for the ions' polarisation beyond it. The motion and its forces are only those within the cell. By the forces that set off that motion, the phonons' mean energy is 51 meV, and so the Huang–Rhys factor is 32. That makes the band 0.69 eV wide at half its height in the cold, and 0.79 eV at 300 K. The two states' parabolas cross 1.1 eV up, which is the classical barrier to capture without light. Any error in HSE06's gap passes into these energies.", "At a charge of +1 the electron is loosely trapped. In our tests such ones came out up to 1.1 eV deeper than in HSE06, so that charge's energy and levels aren't settled. Whether a charge more negative than +1 is stable isn't known, since that turns on an energy that this method can't give.", "These numbers aren't settled, and are only for information. With the Fermi level at the valence-band top, the formation energy came out at 0.54 eV at a charge of +1 and 5.25 eV or less at 0. A bound isn't a run's energy, but that of the next charge with a weakly bound carrier added. A localised carrier's energy is from an orbital of the distorted cell without it, and moves with its band edge from r²SCAN to HSE06. Counted from the valence-band top, the runs put the level (+2/+1) at 4.32 eV.", "O₂ is taken as no richer than at 1000 K and 1 bar, and all else is at 0 K. With the Fermi level less than 1.89 eV above the valence-band top its energy is below zero, so it would form until it had pushed the Fermi level back."]}, "run_times": {"this_property": ["Our DFT code, r²SCAN single point (50 atoms, 18 k-points): 12 s on 16 vCPUs (AMD EPYC).", "Our DFT code, r²SCAN single point, 3 runs (1 k-point): from 41 s to 1.9 min (both of those: 101 atoms, charged cell) on 4 vCPUs (Intel Xeon), summing to 3.9 min.", "Our DFT code, HSE06 single point with band energies (50 atoms, 8 k-points, bands at 1 k-point): 2.8 min on 32 vCPUs (AMD EPYC).", "Our DFT code, r²SCAN single point with band energies (50 atoms, 36 k-points, bands at 4 k-points): 19 s on 16 vCPUs (AMD EPYC).", "Our DFT code, r²SCAN single point with band energies (50 atoms, 36 k-points, bands at 12 k-points): 87 s on 4 vCPUs (Intel Xeon).", "Our DFT code, r²SCAN DFPT Γ-point phonons, permittivity and Born charges with their ground state (50 atoms, 18 k-points, further k-points of its own for the field's response): 5.1 min on 16 vCPUs (AMD EPYC).", "pydefect, finite-size charge corrections, 13 runs: 2 to 6 s each on 4 vCPUs, summing to 43 s.", "Its runs, timed or not, include those on the perfect crystal, and any on an element, but not those behind its hull of competing phases."]}}